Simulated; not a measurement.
{"formula": "La3Pt8Ga3", "space_group": "C2/m", "property": "orbital make-up of the electronic states", "method": {"name": "r²SCAN, with Löwdin's projections of the states", "program": "our DFT code", "known_error": "In our tests on 61 crystals, our DFT code and VASP agreed within 0.05 eV on a centre and 1 point on a share nine times in ten, but another choice of orbitals often changes a share by 10 to 60% of itself, and typically moves a centre by 0.1 eV, or by 0.3 for an early metal's d and 0.7 for a metal's p."}, "notes": ["Our DFT code projects the states on free atoms' orbitals, made orthogonal by Löwdin's method, and our own script averages over energy, so counts and shares are approximate.", "A shell's centre is the mean energy of the middle 80% of its filled states, over all its element's atoms, and its marks are the means around their 10% and 90% points. Its count includes its share of the bonds, so a formally empty shell has one too.", "Energies are from the Fermi level, and states are counted down to −12 eV, or −17 for La 5d, Ga 4s and Ga 4p. A shell may have gaps between its marks, so its centre is a mean and needn't be a level. Weight in a distant band can pull a mark far out, and the centre too.", "Densities of states are of both spins, and are converged to about 5%, except beside narrow peaks and in dips. Those at the Fermi level are averaged over about 0.1 eV, so beside a steep edge they take in its tail.", "The rest of the states lies in shells that aren't named, such as most elements' outer s, or in no orbital, as between the atoms. Most metals' empty p shells aren't projected on, so their neighbours' counts and shares take in part of that weight.", "The d shell of La is wide enough to take in part of the neighbours' states, so its weight in the filled states and at the Fermi level can be too high.", "The f shell of La is empty in the free atom, so its count is mixed in from other states, and its weight in the filled states and at the Fermi level depends much on the projection.", "These states are calculated without spin–orbit coupling, which would split Pt 5d."], "values": {"filled_shells": {"La 5d": {"electrons_per_atom": 2.0, "centre_eV": -3.28, "lower_mark_eV": -6.3, "upper_mark_eV": -0.7}, "La 4f": {"electrons_per_atom": 0.2, "centre_eV": -2.4, "lower_mark_eV": -4.7, "upper_mark_eV": -0.5}, "Pt 5d": {"electrons_per_atom": 9.0, "centre_eV": -3.28, "lower_mark_eV": -5.2, "upper_mark_eV": -1.6}, "Ga 4s": {"electrons_per_atom": 1.2, "centre_eV": -7.12, "lower_mark_eV": -9.1, "upper_mark_eV": -2.0}, "Ga 4p": {"electrons_per_atom": 2.1, "centre_eV": -3.72, "lower_mark_eV": -6.8, "upper_mark_eV": -0.7}}, "states_at_the_fermi_level_per_eV_per_atom": 0.32, "mean_states_per_eV_per_atom_in_ranges_from_the_fermi_level": {"−1.5 to 0 eV": 0.47, "−0.3 to 0 eV": 0.31, "0 to 0.3 eV": 0.37, "0 to 1.5 eV": 0.47}, "shares_at_the_fermi_level_percent": {"Pt 5d": 31, "La 5d": 25, "Ga 4p": 18, "Ga 4s": 4, "La 4f": 3, "the rest": 20}, "states_at_the_fermi_level_per_eV_per_atom_of_its_element": {"La 5d": 0.37, "La 4f": 0.048, "Pt 5d": 0.17, "Ga 4s": 0.053, "Ga 4p": 0.27}}, "structure": {"cell": {"a": 16.187, "b": 4.351, "c": 9.097, "beta": 121.28}, "sites": [["La", "2a", 0, 0, 0], ["La", "4i", 0.2947, 0, 0.3383], ["Pt", "4i", 0.1097, 0, 0.3816], ["Pt", "4i", 0.1312, 0, 0.8339], ["Pt", "4i", 0.3558, 0, 0.7598], ["Pt", "4i", 0.4917, 0, 0.3185], ["Ga", "2c", 0, 0, 0.5], ["Ga", "4i", 0.3212, 0, 0.9969]], "relaxed_in": "r²SCAN", "starting_structure": "a calculated one from the Alexandria database"}, "ground_state": {"method": "r²SCAN", "program": "our DFT code", "energy_above_hull_meV_per_atom": 0, "magnetic_order": "none"}, "notes_on_the_results": {"notes": ["Within 1.5 eV of the Fermi level the density of states, per eV and atom and averaged over about 0.1 eV, is highest (0.98) at the lower end of that range. Within 1.5 eV of the Fermi level it is lowest (0.30) at −0.15 eV."]}, "run_times": {"this_property": ["Our DFT code, r²SCAN single point with density of states (14 atoms, 9×9×9 k-mesh, 17×17×17 k-mesh for the density of states): 5.0 min on 16 vCPUs (AMD EPYC)."]}}